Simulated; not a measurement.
{"formula": "K2RuBr4Cl2", "space_group": "C2/m", "property": "Mössbauer parameters", "of": {"nucleus": "99Ru"}, "method": {"name": "r²SCAN+rVV10", "program": "dft", "known_error": "In our tests its isomer shifts missed 11 measured ones by 0.06 mm/s on average, of a range of 1.9."}, "notes": ["The parameters are for atoms at rest. Velocities are for the γ ray of 89.4 keV. The coupling is eQVzz, for the excited level's tabulated quadrupole moment Q of +231 mb (Stone, IAEA, INDC(NDS)-0833, 2021).", "The hyperfine field rests on the calculated magnetic order, leaves out its orbital and dipolar parts, which can be as large, and isn't given as a value. In our tests on two oxides, with parallel spins, it was 0.9 and 2.9 times the measured one.", "The isomer shift is against Ru metal, from the density at the nucleus by a straight line that is fitted to the measured shifts of 11 sites. Four of those are complex ions, which we calculated in salts of our own choice. We haven't compared this nucleus's calculated couplings with measured ones.", "The gradients are those of the magnetic state, whose order, uneven filling of the orbitals or slight distortion can give a site a gradient or an asymmetry that the structure's symmetry forbids.", "The gradient at Ru depends on how its open d shell is filled, which spin–orbit coupling, left out here, can change. In our tests on four salts of Fe with nearly degenerate d orbitals, the splittings were mostly 1.6 to 3 times too large.", "The remaining notes are on the crystal's structure and ground state.", "Without a U, the gap in r²SCAN+rVV10 of a compound with moments on an open d shell can be several times too narrow.", "r²SCAN+rVV10 can choose the wrong magnetic order, or give one to a crystal that really has none."], "caution": "The crystal's structure or ground state is in some doubt; see the notes after the results.", "structure": {"cell": {"a": 11.782, "b": 7.32, "c": 7.449, "beta": 128.46}, "sites": [["K", "4i", 0.249, 0, 0.7232], ["Ru", "2a", 0, 0, 0], ["Br", "8j", 0.0272, 0.241, 0.79], ["Cl", "4i", 0.2466, 0, 0.2874]], "relaxed_in": "r²SCAN+rVV10", "starting_structure": "a calculated one from the Alexandria database"}, "values": {"sites": {"Ru": {"isomer_shift_mm_per_s": -0.43, "quadrupole_coupling_mm_per_s": 1.33, "Vzz_1e21_V_per_m2": 17.1, "asymmetry": 0.02, "Vzz_axis": "towards a neighbouring Cl", "contact_hyperfine_field_T": null}}}, "ground_state": {"method": "r²SCAN+rVV10", "program": "dft", "energy_above_hull_meV_per_atom": 0, "magnetic_order": "antiferromagnetic"}, "notes_on_the_results": {"notes": ["At Ru the calculation gives a contact hyperfine field of size 33.0 T.", "By Löwdin's projections, Ru's d orbitals hold 6.65 electrons, and dxy + dx²−y² − (dxz + dyz)/2 − dz² is +0.70, with z along the axis of Vzz. These counts move charge from anions to cations, so they compare only between sites with like neighbours, and to about 0.03 electron. A positive imbalance makes Vzz more positive, but uneven p orbitals, which aren't counted, often outweigh it.", "The remaining notes are on the crystal's structure and ground state.", "The ground state leaves out spin–orbit coupling, which is strong on Ru, and can change or remove the moments, and with them the order and any gap."]}, "run_times": {"this_property": ["r²SCAN+rVV10 single point with electric field gradients (18 atoms, 72 k-points, spin-polarised): 21 s on 16 vCPUs (Intel Xeon).", "r²SCAN+rVV10 single point (18 atoms, 72 k-points, spin-polarised): 33 s on 16 vCPUs (Intel Xeon).", "Together these used 14 vCPU-minutes."]}}